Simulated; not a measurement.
{"formula": "CsAmW2O8", "space_group": "C2/c", "property": "relaxed structure and formation energy", "method": {"name": "r²SCAN", "program": "dft", "known_error": "On compounds of Pa to Cm in our tests, with or without rVV10, it missed over 50 measured formation enthalpies by 0.07 to 0.08 eV per atom and 147 volumes by 2.2% on average."}, "notes": ["DFT took every step of the relaxation. No distortion of lower symmetry was looked for, except any that an order of spins or orbitals brings, so the crystal may be unstable against one.", "The values with spin–orbit coupling rest on a further run, with no atom moved and the spins started along c. All the others leave it out. With Pa to Cm we haven't tested the coupling's effect on the formation energy against measurement, and it can differ much between functionals and between programs.", "The hull is built from a list of measured and predicted phases of these elements, in the same method. Most of those were relaxed by a learned potential and then loosely by DFT, which in a few left the potential's cell as it was.", "In our tests the cohesive energies of 22 transition metals missed by 0.4 eV per atom on average, and a compound carries its elements' errors in proportion.", "In our tests the cohesive energies of Th to Cm missed by up to 1 eV per atom.", "The density takes Am's mass number as 243.", "A label such as O1 counts that element's sites, in the structure's order.", "The formation energy is relative to bcc Cs, distorted double hcp Am (antiferromagnetic in r²SCAN, unlike the real metal), bcc W and O₂ molecules.", "Rough estimates, from structures that learned potentials relaxed, put some other structures of this formula higher, and DFT didn't calculate them.", "Nearly all the compounds of Am from which the hull is built are copies of like elements' compounds, so a missing competing phase is likelier than usual.", "A partly filled 5f shell has several states in r²SCAN, and a calculation can end in one that is up to 0.1 eV per atom above the lowest, with another gap and another ranking of the magnetic orders. In our tests against measurement, r²SCAN bound trivalent americium too weakly, by about 0.8 eV for each Am atom, and tetravalent by 0.4. So it can make americium divalent where it really isn't.", "The moments on americium are the spins alone, without the orbital moment. In trivalent americium, the usual kind, the orbital moment cancels the spin, so americium may really have no moment.", "Americium has no stable isotope, so this crystal is radioactive.", "Its band edges weren't searched for again with spin–orbit coupling, so its gap with that may be too wide. Its two gaps alone don't show whether spin–orbit coupling has inverted the bands.", "With spin–orbit coupling a gap in r²SCAN is usually too narrow, unless the bands are inverted, so it needn't be nearer the real one than the gap without.", "r²SCAN can choose the wrong magnetic order, or give one to a crystal that really has none."], "caution": "Some of these results are doubtful; see the notes after them.", "values": {"formation_energy_eV_per_atom": -2.62, "energy_above_hull_meV_per_atom": 0, "cohesive_energy_eV_per_atom": 6.09, "band_gap_eV": 0.69, "density_g_per_cm3": 8.43, "volume_Å3_per_atom": 14.31, "magnetic_order": "ferromagnetic", "kind_of_order_is_decided_in_this_method": false, "net_moment_μB_per_formula_unit": 6.0, "formation_energy_with_spin_orbit_eV_per_atom": -2.622, "band_gap_with_spin_orbit_eV": 0.38, "dimensions_of_bonding": 3, "is_polar": false, "nearest_neighbours_Å": {"W–O": 1.77, "Am–O": 2.38, "Cs–O": 2.98}, "neighbours": {"Cs": "12 O at 2.98 to 3.44 Å [2 more O at 3.93 Å]", "Am": "8 O (6 at 2.38 to 2.46 and 2 at 2.79 Å)", "W": "6 O at 1.77 to 2.32 Å [WO₆ octahedron, uneven bonds, angles 73 to 104°]", "O1": "2 W at 1.97 and 2.09 Å (107° apart), 1 Am at 2.39 Å and 1 Cs at 3.15 Å", "O2": "1 W at 1.79 Å, 1 Am at 2.38 Å and 2 Cs at 3.04 and 3.44 Å", "O3": "2 W at 1.77 and 2.32 Å (139° apart) and 2 Cs at 2.98 and 2.99 Å", "O4": "1 W at 1.83 Å, 2 Am at 2.46 and 2.79 Å and 1 Cs at 3.14 Å"}, "shortest_distances_of_other_pairs_Å": {"W–W": 3.26, "Am–W": 3.66, "Cs–W": 3.82, "Cs–Am": 3.85}, "lowest_mixture_of_other_formulas": [{"formula": "Cs6W11O36", "space_group": "R-3c", "share_of_atoms": 0.552, "formation_energy_eV_per_atom": -2.405}, {"formula": "Am2WO6", "space_group": "C2/c", "share_of_atoms": 0.375, "formation_energy_eV_per_atom": -2.972, "structure_is_by_analogy": true}, {"formula": "Cs2WO4", "space_group": "Pnma", "share_of_atoms": 0.073, "formation_energy_eV_per_atom": -2.377, "structure_is_from": "the Materials Project"}], "energy_above_that_mixture_meV_per_atom": -4}, "structure": {"cell": {"a": 10.877, "b": 10.79, "c": 7.678, "beta": 130.34}, "sites": [["Cs", "4e", 0, 0.1964, 0.25], ["Am", "4e", 0, 0.7733, 0.25], ["W", "8f", 0.191, 0.4975, 0.7267], ["O", "8f", 0.0231, 0.3953, 0.9709], ["O", "8f", 0.1373, 0.0775, 0.7026], ["O", "8f", 0.1842, 0.4348, 0.4311], ["O", "8f", 0.2286, 0.1547, 0.1382]], "relaxed_in": "r²SCAN", "before_relaxation": {"source": "a guess, made by putting other elements into another crystal's structure, with its cell estimated from like compounds, by learned potentials and a fit to DFT's volumes", "space_group": "C2/c", "cell": {"a": 10.801, "b": 10.665, "c": 7.69, "beta": 130.36}, "sites": [["Cs", "4e", 0, 0.1982, 0.25], ["Am", "4e", 0, 0.7756, 0.25], ["W", "8f", 0.191, 0.4941, 0.7177], ["O", "8f", 0.0205, 0.3925, 0.9687], ["O", "8f", 0.1366, 0.0811, 0.6993], ["O", "8f", 0.1835, 0.4372, 0.435], ["O", "8f", 0.2227, 0.1554, 0.1313]]}}, "notes_on_the_results": {"notes": ["Through its 8 O, Am shares edges with 2 Am and 2 W, and corners with 6 W. Through its 6 O, W shares edges with 1 Am and 1 W, and corners with 3 Am and 2 W (W–O–W 139°). That count leaves out Cs.", "The relaxed crystal is itself among the listed phases, one built by analogy with a form of CsSmW₂O₈.", "The magnetic order is undecided, since the lowest states are too close to rank with confidence.", "A distortion to a lower symmetry shifts atoms by up to 0.07 Å, which is averaged out in the structure that is given. Before that averaging, half of Am has 8 O at 2.36 to 2.89 Å and half has 8 O at 2.35 to 2.85 Å.", "Whether the band gap is direct is left open, since the calculated cell, of 48 atoms, is nearly 2 copies of a smaller one, whose bands it folds together. r²SCAN puts the filled 5f levels of americium too high and the empty ones too low, so the real gap may be much wider than r²SCAN's, as it was by 1.5 to 2 eV in our tests of three dioxides."]}, "run_times": {"relaxation_and_ground_state": ["r²SCAN single point (24 atoms, 3×3×3 k-mesh, spin-polarised): 2.5 min on 4 vCPUs (Intel Xeon).", "r²SCAN single point, 23 runs (spin-polarised): from 29 s (24 atoms, 48 k-points, light settings) to 15 min (96 atoms, 12 k-points, light settings) on 16 vCPUs, summing to 1.7 h.", "r²SCAN relaxation, 4 runs (spin-polarised): from 4.9 min (24 atoms, 60 k-points, 10 steps) to 86 min (96 atoms, 16 k-points, 13 steps) on 16 vCPUs (Intel Xeon), summing to 2.7 h.", "r²SCAN single point with band energies, 3 runs (48 atoms, spin-polarised): from 4.4 min (24 k-points, bands at 19 k-points) to 11 min (75 k-points, bands at 40 k-points) on 16 vCPUs, summing to 23 min.", "r²SCAN+SOC single point with band energies (48 atoms, 24 k-points, bands at 19 k-points): 51 min on 16 vCPUs (Intel Xeon).", "Together these used 90 vCPU-hours."]}}